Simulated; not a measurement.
{"formula": "MgNi3B2", "space_group": "P6_422", "property": "pair of antisites", "of": {"defect": "Mg and Ni on each other's sites", "charge": 0}, "method": {"name": "r²SCAN supercell, relaxed in a fixed cell", "program": "dft", "known_error": "It wasn't checked against measurement; in our tests larger cells changed it by up to 0.52 eV, and may change it by more where the two atoms aren't neighbours or leave their sites."}, "notes": ["Two nearby atoms of unlike elements, from among B, Mg and Ni, were exchanged in a supercell of 72 atoms that repeats every 9.7 Å, and all atoms were relaxed in the fixed cell.", "An element's sites are numbered in the order in which the structure lists them."], "values": {"energy_to_exchange_two_nearby_atoms_eV": 2.33}, "structure": {"cell": {"a": 4.843, "c": 8.693}, "sites": [["Mg", "3a", 0, 0, 0], ["Ni", "3d", 0.5, 0, 0.5], ["Ni", "6f", 0.5, 0, 0.2076], ["B", "6i", 0.3868, 0.7736, 0]], "relaxed_in": "r²SCAN", "starting_structure": "a calculated one from the Materials Project"}, "ground_state": {"method": "r²SCAN", "program": "dft", "energy_above_hull_meV_per_atom": 0, "magnetic_order": "none"}, "notes_on_the_results": {"notes": ["The cheapest pair that stays exchanged is Mg–Ni1 (2.82 Å), whose exchange takes 2.33 eV.", "The mean distance to the atoms that were nearest to each site goes from 2.72 to 2.70 Å with Ni on Mg's site (3 Mg, 7 Ni and 4 B, which end at 2.12 to 3.07 Å) and from 2.33 to 2.41 Å with Mg on Ni1's site (4 Ni and 4 B, which end at 2.34 to 2.50 Å). Those atoms are each site's nearest before the swap, and needn't be so afterwards. The distances that shorten by 0.4 Å or more, to under 3.6 Å, are 2 B–Ni from 2.60 to 2.14 Å.", "A learned potential (PET-OMat) gave DFT its first guesses, and found no other low minimum by pushing the atoms around this pair, leaving aside any in which it goes back. Also relaxed: B–Ni2 (1.99 Å), 0.25 eV higher; B–Ni2 (2.04 Å), 0.39 eV higher; Mg–Ni2 (2.66 Å), 0.98 eV higher; B–Mg (3.25 Å) from a pushed guess, 1.16 eV higher. Part of that comparison is only on the relaxation's coarser k-points. B–Mg (2.60 Å) doesn't count, since on relaxing one of the two atoms goes back to its own site. Further pairs were relaxed only with that potential, which puts Mg–Ni2 (3.02 Å) and B–Ni1 (2.21 Å) higher, though it can misrank them."]}, "run_times": {"this_property": ["The learned potential PET-OMat, relaxations of a supercell with an antisite pair, 2 runs (72 atoms): 31 s (7 defect positions) and 66 s (1 defect position) on 16 vCPUs.", "r²SCAN relaxation in a fixed cell, 8 runs (72 atoms, 3×3×3 k-mesh): from 72 s (5 steps) to 3.0 min (14 steps) on 16 vCPUs (AMD EPYC), summing to 13 min.", "r²SCAN single point, 15 runs: from 33 s (18 atoms, 768 k-points) to 4.0 min (72 atoms, 192 k-points) on 16 vCPUs (AMD EPYC), summing to 34 min.", "r²SCAN single point (18 atoms, 108 k-points): 14 s on 4 vCPUs (AMD EPYC).", "Together these used 13 vCPU-hours.", "Its runs, timed or not, include those on the perfect crystal."]}}